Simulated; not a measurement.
{"material": "amorphous SiO₂/largely crystalline HfO₂ with an oxide layer of 75% Sc and 25% Nb", "family": "dipole layers between amorphous silica and largely crystalline hafnia", "design": {"dopant": "Sc", "codopant": "Nb", "share": 25}, "added_cations_1e14_per_cm2": {"Nb": 1.81, "Sc": 5.44}, "method": "Learned potentials made this structure. NEP89 quenched the two films, and PET-MAD relaxed them, and then, with every mass set to 25 u, melted the middle of the stack at 5000 K, held it at 3200 K for 4.5 ps, cooled it to 1400 K in 9 ps and then to 100 K, and relaxed it. r²SCAN at 500 eV (PAW, Γ point, dipole correction) then relaxed it for up to 12 steps, towards 0.12 eV/Å. Atoms tagged 0 stayed where the potentials put them, and those tagged 2 moved as one body. The undoped stacks' and crystalline oxides' values were calculated beforehand in the DFT code, with the same PAW files. A threshold shift is the vacuum step of a blank, which is the same stack with a layer of HfO₂, less this stack's.", "check_against_measurements": "This method missed its check: for six elements, differences between mean shifts were 0.32 V off, where 0.25 was allowed and predicting no change gives 0.44. That supports a large change's direction, and not its size. The other quantities are unchecked. No measured shift was compared for Nb. Measured with Sc alone, in other stacks: −0.05 V for a whole film of its oxide, with fixed charge taken out (Adachi et al., ECS Transactions 11(4), 157, 2007).", "limits": "There is no silicon channel, gate metal or fixed charge, and the layer was put at the interface by hand. The potentials have no explicit long-range electrostatics. PET-MAD's energies favour large dipoles more than r²SCAN's do, so it probably exaggerates differences between layers. The slab's free faces can set its gap. The melt's height is fixed by an assumed volume for each oxide, which the added thickness mostly repeats.", "note": "This is one small glass. Its step scatters from glass to glass by 0.6 to 1.2 V, depending on the layer, so only the mean of many is a prediction. A state's shares are as the DFT code divides it among the atoms, and another division would give other shares.", "zero_of_the_shifts": "The blank only adds HfO₂ to HfO₂, which should shift nothing, yet its vacuum step lies 0.26 ± 0.05 V from that of the stack with no layer, for an unknown cause. So the zero of these shifts is unsure by about that much, and those from the blank were mostly more negative than the measured ones. This layer's mean shift is negative from the blank and positive from the stack with no layer, so the calculation doesn't show which way it moves a threshold.", "threshold_shift_of_all_cells_V": {"mean": -0.209, "standard_error": 0.058, "cells": 128, "mean_from_the_stack_with_no_layer": 0.055}, "r2SCAN": {"vacuum_step_hafnia_less_silica_eV": -1.58, "slab_gap_eV": 2.774, "highest_filled_state_shares": {"O": 0.95, "Si": 0.0, "Hf": 0.05, "Sc": 0.0, "Nb": 0.0}, "lowest_empty_state_shares": {"O": 0.31, "Si": 0.03, "Hf": 0.0, "Sc": 0.02, "Nb": 0.64}, "threshold_shift_V": 0.165, "largest_force_left_eV_per_angstrom": 0.107, "dopants": {"Nb": {"effective_coordination_number": 5.04, "oxygen_bond_angstrom": 1.949, "share_of_its_oxygens_on_Si": 0.64, "share_of_its_oxygens_on_Hf": 0.27}, "Sc": {"effective_coordination_number": 4.76, "oxygen_bond_angstrom": 2.067, "share_of_its_oxygens_on_Si": 0.46, "share_of_its_oxygens_on_Hf": 0.54}}, "Si_O_Si_bridges": 39, "oxygens_on_one_Si": 18, "O_O_bonds": 0}, "structure_from_the_learned_potentials": {"cell_angstrom": [10.5, 10.5, 29.0], "elements": "O O O O O Si Si O Si Si Si O Si Si O O O Si O Si Si O O Si Si Si O O O O O Si O O O O O O O O Si O O O Si O O O O O O O O Si O O O Si Si O Si Si Si O Si O Si O O O O O Hf O O O Hf O Hf O O O O O O O Hf O O O Hf Hf O O O O Hf O O O O O O Hf Hf O Hf O Hf O O Hf O O Hf Hf O O Hf O Hf O Hf O Hf O Hf O O Hf O Hf O O Hf O O O O O O O Hf Hf Sc O Sc Nb Sc Sc O Nb O O O Sc O O O O O Sc O O O O", "tags": "1010110000001111001011010011000100110011101000010101110010110100101101102112222212121122122122212121111111122221112221122112111222121212212112111111111111111111111111", "positions_angstrom": [[9.002, 7.471, 10.145], [6.463, 9.793, 5.251], [6.264, 0.748, 13.302], [7.145, 3.904, 5.632], [5.365, 3.242, 13.778], [9.362, 0.785, 9.025], [5.062, 9.721, 6.089], [4.737, 3.018, 6.175], [2.286, 0.317, 6.168], [1.471, 7.931, 7.437], [6.609, 5.971, 8.524], [3.157, 4.156, 7.905], [2.171, 7.158, 10.821], [8.381, 6.078, 10.748], [0.968, 8.051, 8.969], [3.035, 6.778, 12.178], [5.326, 6.929, 8.149], [5.747, 4.28, 6.366], [1.176, 6.001, 16.282], [3.699, 2.698, 7.364], [10.32, 8.386, 10.085], [4.52, 1.333, 15.346], [3.79, 0.089, 5.532], [5.763, 1.766, 14.424], [8.681, 3.822, 6.199], [6.807, 9.943, 8.518], [9.921, 9.965, 9.877], [2.965, 8.523, 10.352], [4.597, 8.189, 5.979], [6.177, 4.528, 7.917], [0.676, 4.201, 8.543], [4.039, 2.118, 10.129], [8.748, 3.639, 7.819], [8.982, 10.395, 5.312], [0.714, 7.731, 11.328], [6.886, 5.95, 10.096], [1.889, 9.407, 6.88], [8.011, 6.479, 7.803], [9.794, 2.192, 9.746], [7.742, 0.779, 8.908], [2.183, 4.352, 9.192], [4.516, 2.015, 8.583], [1.787, 10.136, 12.293], [9.978, 0.842, 7.528], [9.97, 1.032, 5.912], [5.452, 10.163, 7.628], [8.366, 7.775, 5.489], [2.772, 3.183, 10.224], [2.732, 6.909, 7.185], [2.297, 8.402, 14.18], [0.962, 0.732, 5.304], [3.558, 0.574, 10.574], [5.342, 2.198, 11.036], [1.3, 9.702, 13.804], [9.45, 2.54, 5.552], [2.49, 1.681, 7.042], [4.239, 7.679, 15.382], [7.912, 9.303, 5.83], [3.05, 9.78, 11.361], [6.381, 9.512, 10.008], [9.066, 6.73, 6.543], [4.486, 4.482, 14.318], [4.341, 6.862, 6.84], [4.889, 5.607, 5.935], [5.877, 8.01, 15.54], [9.337, 5.275, 5.862], [9.719, 3.703, 9.111], [6.128, 9.331, 16.342], [0.046, 7.358, 6.874], [2.257, 5.809, 9.924], [9.237, 4.779, 10.228], [7.828, 9.237, 7.463], [9.629, 9.392, 22.209], [1.382, 4.495, 18.491], [2.008, 2.785, 16.73], [0.242, 0.642, 21.93], [6.96, 7.642, 23.3], [5.809, 2.392, 23.74], [4.37, 2.39, 22.22], [3.001, 9.384, 23.682], [9.388, 9.443, 20.157], [0.557, 5.892, 23.745], [4.237, 3.984, 18.156], [5.81, 5.895, 23.74], [4.81, 4.73, 15.902], [9.504, 2.346, 19.806], [6.961, 4.143, 23.305], [3.0, 5.887, 23.693], [4.23, 9.477, 20.067], [0.242, 4.14, 21.933], [9.626, 2.392, 22.212], [3.114, 7.76, 19.438], [2.964, 0.64, 21.734], [5.49, 4.14, 21.924], [3.001, 2.382, 23.698], [1.708, 2.363, 19.79], [9.628, 5.892, 22.208], [4.205, 2.395, 20.144], [0.557, 2.389, 23.749], [2.886, 4.462, 14.436], [6.65, 0.802, 18.065], [8.246, 4.634, 14.993], [9.107, 7.621, 18.191], [5.536, 2.384, 18.559], [2.662, 4.674, 16.475], [9.287, 0.119, 17.874], [0.165, 9.188, 18.588], [5.491, 7.638, 21.914], [4.372, 5.888, 22.219], [2.967, 7.628, 21.734], [8.248, 2.396, 23.677], [7.726, 7.514, 19.602], [1.693, 9.395, 19.939], [3.84, 5.899, 20.111], [1.709, 7.637, 23.319], [1.708, 4.137, 23.325], [8.217, 4.142, 21.72], [1.314, 0.622, 17.988], [5.487, 5.721, 17.67], [8.217, 0.646, 21.72], [6.958, 0.643, 23.303], [9.36, 5.777, 20.045], [2.719, 0.578, 19.628], [8.248, 9.393, 23.67], [2.936, 4.061, 19.711], [10.219, 9.598, 14.051], [8.135, 0.575, 19.507], [2.965, 4.13, 21.741], [0.558, 9.39, 23.747], [4.374, 9.388, 22.211], [7.078, 2.079, 15.393], [1.71, 0.638, 23.321], [0.583, 8.918, 16.601], [0.245, 7.643, 21.925], [8.169, 4.106, 19.564], [5.81, 9.392, 23.733], [8.249, 5.896, 23.672], [1.288, 7.341, 18.671], [8.219, 7.64, 21.718], [3.504, 6.345, 17.535], [6.826, 5.623, 19.345], [5.488, 0.642, 21.918], [0.435, 2.563, 18.177], [5.413, 9.625, 18.212], [2.881, 1.031, 16.354], [9.371, 4.144, 17.814], [10.447, 6.013, 18.038], [8.247, 3.293, 16.201], [2.251, 7.782, 16.402], [7.154, 6.049, 13.928], [3.385, 8.953, 17.698], [4.087, 7.674, 13.432], [4.308, 9.312, 12.375], [6.955, 2.461, 19.946], [6.613, 6.653, 16.06], [5.862, 0.332, 11.459], [8.196, 6.111, 12.335], [5.086, 5.793, 13.494], [9.789, 2.163, 16.247], [6.162, 8.0, 13.91], [5.71, 7.59, 18.497], [10.186, 0.031, 15.85], [6.865, 3.758, 17.608], [6.928, 9.402, 19.652], [4.102, 0.902, 18.093], [1.64, 0.347, 14.95]]}, "structure_after_r2SCAN": {"cell_angstrom": [10.5, 10.5, 29.0], "elements": "O O O O O Si Si O Si Si Si O Si Si O O O Si O Si Si O O Si Si Si O O O O O Si O O O O O O O O Si O O O Si O O O O O O O O Si O O O Si Si O Si Si Si O Si O Si O O O O O Hf O O O Hf O Hf O O O O O O O Hf O O O Hf Hf O O O O Hf O O O O O O Hf Hf O Hf O Hf O O Hf O O Hf Hf O O Hf O Hf O Hf O Hf O Hf O O Hf O Hf O O Hf O O O O O O O Hf Hf Sc O Sc Nb Sc Sc O Nb O O O Sc O O O O O Sc O O O O", "tags": "1010110000001111001011010011000100110011101000010101110010110100101101102112222212121122122122212121111111122221112221122112111222121212212112111111111111111111111111", "positions_angstrom": [[9.071, 7.472, 10.107], [6.463, 9.793, 5.251], [6.693, 0.847, 13.275], [7.145, 3.904, 5.632], [6.039, 3.458, 13.7], [9.386, 0.766, 9.038], [5.062, 9.721, 6.089], [4.737, 3.018, 6.175], [2.286, 0.317, 6.168], [1.471, 7.931, 7.437], [6.609, 5.971, 8.524], [3.157, 4.156, 7.905], [2.257, 7.064, 10.896], [8.446, 6.082, 10.692], [0.999, 8.104, 8.955], [3.176, 6.769, 12.236], [5.326, 6.929, 8.149], [5.747, 4.28, 6.366], [1.774, 6.065, 16.268], [3.699, 2.698, 7.364], [10.393, 8.382, 10.095], [5.118, 1.671, 15.364], [3.79, 0.089, 5.532], [6.352, 1.948, 14.374], [8.681, 3.822, 6.199], [6.807, 9.943, 8.518], [9.953, 9.963, 9.906], [3.074, 8.348, 10.305], [4.597, 8.189, 5.979], [6.177, 4.528, 7.917], [0.676, 4.201, 8.543], [3.857, 1.894, 10.058], [8.748, 3.639, 7.819], [8.982, 10.395, 5.312], [0.795, 7.696, 11.325], [6.925, 5.958, 10.095], [1.889, 9.407, 6.88], [8.011, 6.479, 7.803], [9.808, 2.182, 9.742], [7.755, 0.759, 8.953], [2.18, 4.298, 9.198], [4.516, 2.015, 8.583], [1.993, 10.09, 12.239], [9.978, 0.842, 7.528], [9.97, 1.032, 5.912], [5.452, 10.163, 7.628], [8.366, 7.775, 5.489], [2.698, 3.075, 10.181], [2.732, 6.909, 7.185], [2.688, 8.473, 14.151], [0.962, 0.732, 5.304], [3.149, 0.415, 10.113], [5.018, 1.774, 11.154], [1.705, 9.784, 13.81], [9.45, 2.54, 5.552], [2.49, 1.681, 7.042], [4.65, 7.75, 15.267], [7.912, 9.303, 5.83], [3.135, 9.717, 11.16], [6.406, 9.44, 9.984], [9.066, 6.73, 6.543], [4.942, 4.539, 14.232], [4.341, 6.862, 6.84], [4.889, 5.607, 5.935], [6.274, 8.157, 15.337], [9.337, 5.275, 5.862], [9.731, 3.683, 9.097], [6.494, 9.468, 16.173], [0.046, 7.358, 6.874], [2.273, 5.718, 10.0], [9.254, 4.757, 10.206], [7.828, 9.237, 7.463], [10.283, 9.46, 22.16], [2.008, 4.583, 18.476], [2.601, 2.853, 16.73], [0.896, 0.711, 21.881], [7.615, 7.71, 23.251], [6.464, 2.46, 23.69], [5.024, 2.458, 22.171], [3.655, 9.452, 23.633], [9.999, 9.51, 20.116], [1.211, 5.961, 23.696], [4.84, 4.061, 18.064], [6.464, 5.964, 23.69], [5.354, 4.877, 15.784], [10.137, 2.427, 19.79], [7.616, 4.211, 23.256], [3.654, 5.955, 23.644], [4.866, 9.539, 20.007], [0.897, 4.209, 21.884], [10.281, 2.461, 22.163], [3.719, 7.824, 19.407], [3.618, 0.709, 21.686], [6.144, 4.208, 21.875], [3.655, 2.451, 23.649], [2.357, 2.434, 19.746], [10.282, 5.961, 22.159], [4.862, 2.476, 20.078], [1.212, 2.458, 23.7], [3.374, 4.355, 14.432], [7.26, 0.859, 17.995], [8.806, 4.769, 14.97], [9.724, 7.694, 18.151], [6.149, 2.457, 18.45], [3.255, 4.738, 16.464], [9.884, 0.202, 17.861], [0.787, 9.267, 18.57], [6.145, 7.707, 21.865], [5.027, 5.957, 22.17], [3.621, 7.696, 21.685], [8.903, 2.464, 23.628], [8.353, 7.591, 19.553], [2.313, 9.472, 19.918], [4.492, 5.966, 20.059], [2.364, 7.706, 23.27], [2.362, 4.206, 23.276], [8.872, 4.21, 21.672], [1.908, 0.696, 17.951], [6.092, 5.833, 17.568], [8.871, 0.715, 21.671], [7.612, 0.711, 23.254], [9.998, 5.851, 20.004], [3.347, 0.642, 19.579], [8.903, 9.461, 23.621], [3.586, 4.128, 19.665], [10.642, 9.755, 14.155], [8.729, 0.646, 19.47], [3.619, 4.198, 21.692], [1.213, 9.458, 23.698], [5.028, 9.457, 22.162], [7.732, 2.184, 15.264], [2.364, 0.706, 23.272], [1.182, 9.019, 16.59], [0.9, 7.711, 21.876], [8.796, 4.189, 19.542], [6.464, 9.46, 23.684], [8.904, 5.964, 23.623], [1.902, 7.419, 18.627], [8.874, 7.708, 21.669], [4.129, 6.433, 17.512], [7.462, 5.688, 19.25], [6.142, 0.71, 21.869], [1.051, 2.65, 18.17], [6.021, 9.686, 18.135], [3.476, 1.131, 16.291], [9.972, 4.222, 17.79], [11.056, 6.082, 18.004], [8.851, 3.402, 16.138], [2.805, 7.865, 16.397], [7.464, 5.962, 13.913], [3.984, 9.014, 17.678], [4.381, 7.725, 13.318], [4.474, 9.376, 12.161], [7.577, 2.543, 19.842], [7.069, 6.833, 15.87], [6.097, 0.198, 11.538], [8.378, 6.119, 12.285], [5.372, 5.885, 13.37], [10.401, 2.274, 16.242], [6.434, 8.14, 13.696], [6.399, 7.674, 18.38], [10.757, 0.182, 15.909], [7.444, 3.842, 17.476], [7.544, 9.473, 19.592], [4.704, 0.972, 18.024], [2.215, 0.43, 14.888]]}, "run_times": ["melt and quench of 2 cells with the learned potential PET-MAD, 64 runs (166 atoms): 2,977 to 4,756 s each on 4 vCPUs (AMD EPYC, Intel Xeon).", "r²SCAN relaxation, 128 runs (166 atoms): 106 to 1,069 s each on 16 vCPUs (AMD EPYC, Intel Xeon).", "HSE06 single point, 4 runs (166 atoms): 467 to 502 s each on 16 vCPUs (AMD EPYC)."]}